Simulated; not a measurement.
{"formula": "Ag2Cr2GeS6", "space_group": "C2/m", "property": "electronic permittivity and Born charges", "method": {"name": "HSE06 perturbation theory, with the ions held, on the structure from r²SCAN, in its magnetic order", "program": "dft", "known_error": "In our tests of HSE06 on 15 magnetic insulators, beside four in which it gave no value or didn't finish, the electronic permittivity was typically 6% from the measured one, and no crystal's mean error was much over 10%, except in two compounds of Eu, whose values were 20 and 51% too high."}, "notes": ["The indices and the reflectance, at normal incidence, hold well below the gap and above the vibrations, and the polarisability is by Clausius and Mossotti's relation. A single permittivity is a mean over directions, and the single index and the reflectance follow from the mean electronic permittivity. The principal indices are listed lowest first, and the birefringence is their spread.", "Tensors have x along a and y in the plane of a and b, and a Born tensor is that of the atom at its site's listed position, with a row for each direction of the field. An element's sites are numbered in the structure's order.", "The structure's stability wasn't tested in HSE06.", "The remaining notes are on the crystal's structure and ground state.", "r²SCAN can choose the wrong magnetic order, or give one to a crystal that really has none."], "caution": "Some of these results are doubtful; see the notes after them.", "values": {"electronic_permittivity": 6.82, "refractive_index": 2.61, "principal_refractive_indices": [2.421, 2.701, 2.702], "birefringence": 0.281, "reflectance_below_the_gap": 0.199, "electronic_polarisability_Å3_per_formula_unit": 35.9, "electronic_permittivity_tensor": [[7.29, 0, 0.09], [0, 7.3, 0], [0.09, 0, 5.87]], "born_charges_e": [{"site": "Ag", "mean": 0.71, "tensor": [[0.49, 0, -0.04], [0, 0.55, 0], [-0.09, 0, 1.08]]}, {"site": "Cr", "mean": 2.03, "tensor": [[2.77, 0, 0.09], [0, 2.63, 0], [0.33, 0, 0.68]]}, {"site": "Ge", "mean": 3.81, "tensor": [[4.63, 0, -0.03], [0, 4.91, 0], [-0.79, 0, 1.89]]}, {"site": "S1", "mean": -1.6, "tensor": [[-1.93, 0, 0.18], [0, -2.06, 0], [0.06, 0, -0.82]]}, {"site": "S2", "mean": -1.52, "tensor": [[-1.83, 0.04, -0.11], [0.01, -1.79, -0.07], [0.05, 0.06, -0.94]]}]}, "structure": {"cell": {"a": 6.087, "b": 10.418, "c": 7.274, "beta": 98.67}, "sites": [["Ag", "4g", 0, 0.1601, 0], ["Cr", "4h", 0, 0.3409, 0.5], ["Ge", "2c", 0, 0, 0.5], ["S", "4i", 0.3583, 0, 0.6863], ["S", "8j", 0.1359, 0.1687, 0.3215]], "relaxed_in": "r²SCAN", "starting_structure": "a calculated one from the Alexandria database"}, "ground_state": {"method": "r²SCAN", "program": "dft", "energy_above_hull_meV_per_atom": 38, "magnetic_order": "antiferromagnetic"}, "notes_on_the_results": {"notes": ["Where the gap without exact exchange is narrow or closed, as it is here, HSE06's electronic permittivity can be far off.", "The remaining notes are on the crystal's structure and ground state.", "Without a U, the gap in r²SCAN of a compound with moments on an open d shell can be several times too narrow."]}, "run_times": {"this_property": ["HSE06 single point (22 atoms, 12 k-points, spin-polarised): 31 s on 16 vCPUs (AMD EPYC).", "HSE06 DFPT permittivity and Born charges with their ground state (22 atoms, 12 k-points, further k-points of its own for the field's response, spin-polarised): 27 min on 32 vCPUs (AMD EPYC).", "Together these used 15 vCPU-hours."]}}